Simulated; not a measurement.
{"material": "amorphous Ga₀.₇Si₀.₃O₁.₆₅ on GaN", "family": "amorphous insulators on GaN and silicon carbide", "design": {"channel": "GaN", "host": "Ga", "guest": "Si", "share": 0.3, "nitrogen": 0}, "what": "one periodic stack of amorphous Ga₀.₇Si₀.₃O₁.₆₅ and GaN(0001), with two interfaces", "formula": "Ga154H18N120O88Si14", "method": "Quenched from the melt with the learned potential PET-MAD, and partly relaxed in r²SCAN with the channel's inner planes held. The barriers use this stack's line-up, HSE06 edges for the channel, and dielectric-dependent PBE0 edges for the vibrating glass. The channel is two mirrored halves, whose backs are capped with hydrogen and face each other across a gap.", "check_against_measurements": {"summary": "Barriers for holes were compared with 18 photoemission values from three groups, mostly of simple oxides on GaN. A change of insulator within one group's values was 0.63 eV off, against 1.03 eV for predicting no change, but among the metal oxides alone it was hardly better than predicting no change. Barriers for electrons failed the same check (1.6 eV off, no better than no change), and oxynitrides, the interface's own dipole and the other properties are unchecked.", "properties": {"barrier for holes": {"bar": "missed, with an error in a change of 0.63 eV, where 0.5 was allowed and predicting no change gives 1.03", "least_change_taken_as_resolved": "0.65 eV"}}, "failed": {"barrier for electrons": "an error in a change of 1.63 eV, against a bar of 0.50 and 1.60 for predicting no change"}}, "known_limit": "Against 12 measured cases on GaN and SiC, ten of this method's conduction edges were within about 0.8 eV, as often high as low. MgO's was about 3 eV too low, and that of an oxide of Al and Ti 1.5 eV too high. So a change in the barrier for electrons between insulators was no better than predicting none.", "caveats": ["By our own rule, a cell is partly crystallised if its cations' strongest Bragg peak is over half a perfect crystal's. Glassy ones have 0.15 to 0.4 of it, and some lie between.", "The hybrid's gaps of these glasses can miss those of real films by about 2 eV either way. Silica's is 9.9 eV against a measured 8.9 (Afanas'ev and Stesmans, 2000), and MgO's barriers on GaN are 2.3 eV for holes and 0.1 for electrons, against a measured 1.2 and 2.8 (Supardan and colleagues, 2019)."], "against_photoemission": "This very pair wasn't compared. In the check's Ga₂O₃ on GaN, the insulator's conduction edge over the channel's valence edge is 0.38 eV below one group's measured value, and the barrier for holes is within 0.1 eV of one group's measured value. This design may miss by another amount.", "quench_ps": 13.8, "partly_crystallised": false, "strongest_bragg_peak_of_the_cations": 0.184, "barriers_ev": {"electrons": 1.18, "holes": 1.696}, "r2scan_gap_at_one_k_point_ev": 2.308, "largest_force_left_ev_angstrom": 0.139, "structure_from_learned_potential": {"lattice_angstrom": [[9.567, 5.524, 0.0], [-9.567, 5.524, 0.0], [0.0, 0.0, 47.543]], "sites_fractional": [["Ga", 0.007, 0.5062, 0.5893], ["Ga", 0.1731, 0.8337, 0.5909], ["Ga", 0.0098, 0.0032, 0.5904], ["Ga", 0.1697, 0.3339, 0.5897], ["Ga", 0.3399, 0.6662, 0.5903], ["Ga", 0.3397, 0.1674, 0.5907], ["Ga", 0.5021, 0.5, 0.5886], ["Ga", 0.674, 0.8417, 0.5897], ["Ga", 0.5047, 0.0027, 0.5904], ["Ga", 0.6757, 0.3369, 0.5885], ["Ga", 0.834, 0.6731, 0.5931], ["Ga", 0.8384, 0.1717, 0.5883], ["N", 0.1743, 0.6691, 0.5767], ["N", 0.3376, 0.0004, 0.577], ["N", 0.1756, 0.17, 0.5765], ["N", 0.3353, 0.4998, 0.576], ["N", 0.5039, 0.8356, 0.577], ["N", 0.506, 0.3341, 0.5763], ["N", 0.6672, 0.6713, 0.5769], ["N", 0.8432, 0.0058, 0.5766], ["N", 0.6692, 0.1672, 0.5755], ["N", 0.8401, 0.5086, 0.5771], ["N", 0.0058, 0.8333, 0.5775], ["N", 0.0032, 0.3374, 0.5762], ["Ga", 0.1678, 0.6673, 0.5357], ["Ga", 0.3337, 1.0, 0.5359], ["Ga", 0.1681, 0.167, 0.5357], ["Ga", 0.3333, 0.4999, 0.5353], ["Ga", 0.5003, 0.8335, 0.5358], ["Ga", 0.5002, 0.3328, 0.5355], ["Ga", 0.6672, 0.6674, 0.5358], ["Ga", 0.8351, 0.0007, 0.5355], ["Ga", 0.6664, 0.1664, 0.535], ["Ga", 0.8345, 0.5021, 0.5359], ["Ga", 0.0005, 0.8326, 0.5363], ["Ga", 0.0005, 0.3341, 0.5353], ["N", 0.0, 0.5, 0.5221], ["N", 0.1667, 0.8333, 0.5221], ["N", 0.0, 0.0, 0.5221], ["N", 0.1667, 0.3333, 0.5221], ["N", 0.3333, 0.6667, 0.5221], ["N", 0.3333, 0.1667, 0.5221], ["N", 0.5, 0.5, 0.5221], ["N", 0.6667, 0.8333, 0.5221], ["N", 0.5, 0.0, 0.5221], ["N", 0.6667, 0.3333, 0.5221], ["N", 0.8333, 0.6667, 0.5221], ["N", 0.8333, 0.1667, 0.5221], ["Ga", 0.0, 0.5, 0.4809], ["Ga", 0.1667, 0.8333, 0.4809], ["Ga", 0.0, 0.0, 0.4809], ["Ga", 0.1667, 0.3333, 0.4809], ["Ga", 0.3333, 0.6667, 0.4809], ["Ga", 0.3333, 0.1667, 0.4809], ["Ga", 0.5, 0.5, 0.4809], ["Ga", 0.6667, 0.8333, 0.4809], ["Ga", 0.5, 0.0, 0.4809], ["Ga", 0.6667, 0.3333, 0.4809], ["Ga", 0.8333, 0.6667, 0.4809], ["Ga", 0.8333, 0.1667, 0.4809], ["N", 0.1667, 0.6667, 0.4674], ["N", 0.3333, 1.0, 0.4674], ["N", 0.1667, 0.1667, 0.4674], ["N", 0.3333, 0.5, 0.4674], ["N", 0.5, 0.8333, 0.4674], ["N", 0.5, 0.3333, 0.4674], ["N", 0.6667, 0.6667, 0.4674], ["N", 0.8333, 1.0, 0.4674], ["N", 0.6667, 0.1667, 0.4674], ["N", 0.8333, 0.5, 0.4674], ["N", 0.0, 0.8333, 0.4674], ["N", 1.0, 0.3333, 0.4674], ["Ga", 0.1667, 0.6667, 0.4263], ["Ga", 0.3333, 1.0, 0.4263], ["Ga", 0.1667, 0.1667, 0.4263], ["Ga", 0.3333, 0.5, 0.4263], ["Ga", 0.5, 0.8333, 0.4263], ["Ga", 0.5, 0.3333, 0.4263], ["Ga", 0.6667, 0.6667, 0.4263], ["Ga", 0.8333, 1.0, 0.4263], ["Ga", 0.6667, 0.1667, 0.4263], ["Ga", 0.8333, 0.5, 0.4263], ["Ga", 0.0, 0.8333, 0.4263], ["Ga", 1.0, 0.3333, 0.4263], ["N", 0.0, 0.5, 0.4128], ["N", 0.1667, 0.8333, 0.4128], ["N", 0.0, 0.0, 0.4128], ["N", 0.1667, 0.3333, 0.4128], ["N", 0.3333, 0.6667, 0.4128], ["N", 0.3333, 0.1667, 0.4128], ["N", 0.5, 0.5, 0.4128], ["N", 0.6667, 0.8333, 0.4128], ["N", 0.5, 0.0, 0.4128], ["N", 0.6667, 0.3333, 0.4128], ["N", 0.8333, 0.6667, 0.4128], ["N", 0.8333, 0.1667, 0.4128], ["Ga", 0.0, 0.5, 0.3716], ["Ga", 0.1667, 0.8333, 0.3716], ["Ga", 0.0, 0.0, 0.3716], ["Ga", 0.1667, 0.3333, 0.3716], ["Ga", 0.3333, 0.6667, 0.3716], ["Ga", 0.3333, 0.1667, 0.3716], ["Ga", 0.5, 0.5, 0.3716], ["Ga", 0.6667, 0.8333, 0.3716], ["Ga", 0.5, 0.0, 0.3716], ["Ga", 0.6667, 0.3333, 0.3716], ["Ga", 0.8333, 0.6667, 0.3716], ["Ga", 0.8333, 0.1667, 0.3716], ["N", 0.1667, 0.6667, 0.3582], ["N", 0.3333, 1.0, 0.3582], ["N", 0.1667, 0.1667, 0.3582], ["N", 0.3333, 0.5, 0.3582], ["N", 0.5, 0.8333, 0.3582], ["N", 0.5, 0.3333, 0.3582], ["N", 0.6667, 0.6667, 0.3582], ["N", 0.8333, 1.0, 0.3582], ["N", 0.6667, 0.1667, 0.3582], ["N", 0.8333, 0.5, 0.3582], ["N", 0.0, 0.8333, 0.3582], ["N", 1.0, 0.3333, 0.3582], ["H", 0.3333, 1.0, 0.3367], ["H", 0.1667, 0.1667, 0.3367], ["H", 0.3333, 0.5, 0.3367], ["H", 0.5, 0.8333, 0.3367], ["H", 0.6667, 0.6667, 0.3367], ["H", 0.6667, 0.1667, 0.3367], ["H", 0.8333, 0.5, 0.3367], ["H", 0.0, 0.8333, 0.3367], ["H", 1.0, 0.3333, 0.3367], ["Ga", 0.0047, 0.503, 0.0014], ["Ga", 0.1642, 0.8296, 0.9986], ["Ga", 0.0006, 0.9968, 0.0015], ["Ga", 0.1573, 0.3288, 0.9988], ["Ga", 0.3294, 0.6626, 0.9992], ["Ga", 0.3218, 0.1613, 0.9978], ["Ga", 0.4964, 0.4972, 0.0053], ["Ga", 0.6648, 0.8327, 0.002], ["Ga", 0.4938, 0.9921, 0.999], ["Ga", 0.6697, 0.3245, 0.9974], ["Ga", 0.8371, 0.6659, 0.9973], ["Ga", 0.8308, 0.1589, 0.003], ["N", 0.1713, 0.6711, 0.0149], ["N", 0.3315, 0.0003, 0.012], ["N", 0.1631, 0.1676, 0.0139], ["N", 0.3274, 0.4936, 0.0132], ["N", 0.4973, 0.8303, 0.0145], ["N", 0.4992, 0.3283, 0.0103], ["N", 0.6662, 0.6636, 0.0125], ["N", 0.8335, 0.9939, 0.015], ["N", 0.6605, 0.1575, 0.0137], ["N", 0.8308, 0.4959, 0.012], ["N", 0.9991, 0.8298, 0.0137], ["N", 0.9946, 0.3298, 0.0145], ["Ga", 0.168, 0.6684, 0.0549], ["Ga", 0.3329, 0.9995, 0.0536], ["Ga", 0.1665, 0.1673, 0.0545], ["Ga", 0.3308, 0.4994, 0.0548], ["Ga", 0.4992, 0.8335, 0.0547], ["Ga", 0.4999, 0.3305, 0.054], ["Ga", 0.6686, 0.6676, 0.0547], ["Ga", 0.8339, 0.9994, 0.0555], ["Ga", 0.6651, 0.1649, 0.0545], ["Ga", 0.833, 0.4995, 0.0536], ["Ga", 0.0004, 0.8326, 0.0543], ["Ga", 0.9999, 0.3333, 0.055], ["N", 0.0, 0.5, 0.0681], ["N", 0.1667, 0.8333, 0.0681], ["N", 0.0, 0.0, 0.0681], ["N", 0.1667, 0.3333, 0.0681], ["N", 0.3333, 0.6667, 0.0681], ["N", 0.3333, 0.1667, 0.0681], ["N", 0.5, 0.5, 0.0681], ["N", 0.6667, 0.8333, 0.0681], ["N", 0.5, 0.0, 0.0681], ["N", 0.6667, 0.3333, 0.0681], ["N", 0.8333, 0.6667, 0.0681], ["N", 0.8333, 0.1667, 0.0681], ["Ga", 0.0, 0.5, 0.1093], ["Ga", 0.1667, 0.8333, 0.1093], ["Ga", 0.0, 0.0, 0.1093], ["Ga", 0.1667, 0.3333, 0.1093], ["Ga", 0.3333, 0.6667, 0.1093], ["Ga", 0.3333, 0.1667, 0.1093], ["Ga", 0.5, 0.5, 0.1093], ["Ga", 0.6667, 0.8333, 0.1093], ["Ga", 0.5, 0.0, 0.1093], ["Ga", 0.6667, 0.3333, 0.1093], ["Ga", 0.8333, 0.6667, 0.1093], ["Ga", 0.8333, 0.1667, 0.1093], ["N", 0.1667, 0.6667, 0.1227], ["N", 0.3333, 1.0, 0.1227], ["N", 0.1667, 0.1667, 0.1227], ["N", 0.3333, 0.5, 0.1227], ["N", 0.5, 0.8333, 0.1227], ["N", 0.5, 0.3333, 0.1227], ["N", 0.6667, 0.6667, 0.1227], ["N", 0.8333, 1.0, 0.1227], ["N", 0.6667, 0.1667, 0.1227], ["N", 0.8333, 0.5, 0.1227], ["N", 0.0, 0.8333, 0.1227], ["N", 1.0, 0.3333, 0.1227], ["Ga", 0.1667, 0.6667, 0.1639], ["Ga", 0.3333, 1.0, 0.1639], ["Ga", 0.1667, 0.1667, 0.1639], ["Ga", 0.3333, 0.5, 0.1639], ["Ga", 0.5, 0.8333, 0.1639], ["Ga", 0.5, 0.3333, 0.1639], ["Ga", 0.6667, 0.6667, 0.1639], ["Ga", 0.8333, 1.0, 0.1639], ["Ga", 0.6667, 0.1667, 0.1639], ["Ga", 0.8333, 0.5, 0.1639], ["Ga", 0.0, 0.8333, 0.1639], ["Ga", 1.0, 0.3333, 0.1639], ["N", 0.0, 0.5, 0.1773], ["N", 0.1667, 0.8333, 0.1773], ["N", 0.0, 0.0, 0.1773], ["N", 0.1667, 0.3333, 0.1773], ["N", 0.3333, 0.6667, 0.1773], ["N", 0.3333, 0.1667, 0.1773], ["N", 0.5, 0.5, 0.1773], ["N", 0.6667, 0.8333, 0.1773], ["N", 0.5, 0.0, 0.1773], ["N", 0.6667, 0.3333, 0.1773], ["N", 0.8333, 0.6667, 0.1773], ["N", 0.8333, 0.1667, 0.1773], ["Ga", 0.0, 0.5, 0.2185], ["Ga", 0.1667, 0.8333, 0.2185], ["Ga", 0.0, 0.0, 0.2185], ["Ga", 0.1667, 0.3333, 0.2185], ["Ga", 0.3333, 0.6667, 0.2185], ["Ga", 0.3333, 0.1667, 0.2185], ["Ga", 0.5, 0.5, 0.2185], ["Ga", 0.6667, 0.8333, 0.2185], ["Ga", 0.5, 0.0, 0.2185], ["Ga", 0.6667, 0.3333, 0.2185], ["Ga", 0.8333, 0.6667, 0.2185], ["Ga", 0.8333, 0.1667, 0.2185], ["N", 0.1667, 0.6667, 0.232], ["N", 0.3333, 1.0, 0.232], ["N", 0.1667, 0.1667, 0.232], ["N", 0.3333, 0.5, 0.232], ["N", 0.5, 0.8333, 0.232], ["N", 0.5, 0.3333, 0.232], ["N", 0.6667, 0.6667, 0.232], ["N", 0.8333, 1.0, 0.232], ["N", 0.6667, 0.1667, 0.232], ["N", 0.8333, 0.5, 0.232], ["N", 0.0, 0.8333, 0.232], ["N", 1.0, 0.3333, 0.232], ["H", 0.3333, 1.0, 0.2534], ["H", 0.1667, 0.1667, 0.2534], ["H", 0.3333, 0.5, 0.2534], ["H", 0.5, 0.8333, 0.2534], ["H", 0.6667, 0.6667, 0.2534], ["H", 0.6667, 0.1667, 0.2534], ["H", 0.8333, 0.5, 0.2534], ["H", 0.0, 0.8333, 0.2534], ["H", 1.0, 0.3333, 0.2534], ["O", 0.9083, 0.5669, 0.8501], ["Ga", 0.5305, 0.3371, 0.6417], ["O", 0.3361, 0.642, 0.6293], ["Ga", 0.5779, 0.9057, 0.8379], ["O", 0.914, 0.3459, 0.9331], ["O", 0.1927, 0.2343, 0.7652], ["O", 0.9388, 0.5295, 0.7282], ["Ga", 0.2784, 0.6727, 0.7153], ["Ga", 0.775, 0.7631, 0.7762], ["Ga", 0.8321, 0.2241, 0.8515], ["O", 0.4726, 0.4747, 0.7232], ["Si", 0.1407, 0.1078, 0.9381], ["O", 0.6819, 0.3525, 0.8153], ["Ga", 0.1901, 0.6566, 0.6465], ["O", 0.5799, 0.6838, 0.6698], ["Ga", 0.857, 0.0211, 0.8077], ["Ga", 0.1231, 0.4411, 0.8489], ["Si", 0.5073, 0.8192, 0.9501], ["Si", 0.9091, 0.6853, 0.8693], ["O", 0.1776, 0.0276, 0.7365], ["O", 0.6749, 0.4054, 0.7203], ["Ga", 0.6934, 0.7124, 0.8345], ["O", 0.6775, 0.8374, 0.8587], ["O", 0.4535, 0.56, 0.7747], ["Ga", 0.4241, 0.4639, 0.8639], ["Ga", 0.3368, 0.1981, 0.757], ["Si", 0.0341, 0.5476, 0.7555], ["O", 0.9506, 0.3728, 0.8277], ["O", 0.2548, 0.2408, 0.9153], ["O", 0.398, 0.6707, 0.9637], ["Si", 0.8151, 0.4094, 0.7095], ["O", 0.433, 0.1077, 0.8407], ["O", 0.175, 0.1045, 0.87], ["O", 0.0501, 0.0118, 0.6272], ["Ga", 0.5813, 0.2825, 0.8487], ["O", 0.2682, 0.1378, 0.961], ["O", 0.4588, 0.936, 0.9595], ["O", 0.6934, 0.1023, 0.9197], ["O", 0.9947, 0.9985, 0.9623], ["O", 0.4864, 0.9129, 0.8704], ["O", 0.3968, 0.1063, 0.7844], ["Si", 0.5234, 0.3734, 0.7098], ["Si", 0.0808, 0.9979, 0.845], ["Ga", 0.5997, 0.2437, 0.7808], ["O", 0.8414, 0.6721, 0.9597], ["O", 0.6835, 0.2273, 0.8706], ["Ga", 0.5335, 0.4628, 0.7976], ["Ga", 0.7473, 0.7784, 0.6534], ["O", 0.8139, 0.8413, 0.918], ["Ga", 0.8647, 0.3631, 0.6467], ["O", 0.2037, 0.6175, 0.8666], ["O", 0.9664, 0.5714, 0.7835], ["O", 0.9364, 0.9303, 0.776], ["O", 0.1479, 0.8238, 0.9602], ["O", 0.6965, 0.169, 0.7693], ["Ga", 0.1097, 0.2288, 0.8886], ["O", 0.2033, 0.6829, 0.6836], ["O", 0.4735, 0.6167, 0.8866], ["O", 0.9715, 0.6759, 0.9009], ["O", 0.892, 0.9184, 0.6734], ["O", 0.1275, 0.9634, 0.9214], ["Si", 0.6791, 0.0268, 0.6417], ["Ga", 0.2839, 0.9271, 0.9335], ["Ga", 0.6625, 0.759, 0.8943], ["O", 0.2653, 0.4507, 0.6732], ["Si", 0.513, 0.6139, 0.7411], ["O", 0.223, 0.8277, 0.6289], ["O", 0.5007, 0.5629, 0.8298], ["O", 0.1632, 0.973, 0.6719], ["O", 0.6647, 0.8653, 0.9632], ["O", 0.4386, 0.6925, 0.7277], ["O", 0.0341, 0.3965, 0.7581], ["O", 0.2719, 0.7833, 0.9108], ["O", 0.6914, 0.3479, 0.6275], ["O", 0.7265, 0.6156, 0.8029], ["Ga", 0.385, 0.7335, 0.8881], ["O", 0.9451, 0.174, 0.7848], ["O", 0.5352, 0.8161, 0.9168], ["Ga", 0.1212, 0.333, 0.7842], ["O", 0.4088, 0.216, 0.721], ["O", 0.8057, 0.1772, 0.6274], ["O", 0.9864, 0.28, 0.8734], ["O", 0.0844, 0.5348, 0.9671], ["O", 0.14, 0.3144, 0.6269], ["Ga", 0.2767, 0.0398, 0.7041], ["O", 0.6764, 0.2739, 0.9605], ["Ga", 0.8611, 0.2161, 0.7532], ["O", 0.5305, 0.3556, 0.7675], ["Si", 0.1313, 0.3155, 0.6602], ["O", 0.2362, 0.3714, 0.8635], ["O", 0.8206, 0.1326, 0.9643], ["O", 0.709, 0.8383, 0.8047], ["Si", 0.0759, 0.4215, 0.9448], ["O", 0.8135, 0.2628, 0.7169], ["O", 0.3843, 0.1593, 0.629], ["Ga", 0.3415, 0.1767, 0.8912], ["O", 0.4303, 0.7896, 0.8165], ["O", 0.4889, 0.3412, 0.8741], ["O", 0.0203, 0.5142, 0.6289], ["O", 0.4132, 0.0784, 0.9089], ["O", 0.7483, 0.6585, 0.8697], ["O", 0.3968, 0.2983, 0.8173], ["Ga", 0.3364, 0.9914, 0.65], ["O", 0.6798, 0.7092, 0.744], ["Ga", 0.8404, 0.9918, 0.9413], ["Ga", 0.8661, 0.1525, 0.6945], ["Si", 0.3474, 0.1314, 0.8158], ["O", 0.5058, 0.369, 0.6768], ["O", 0.697, 0.898, 0.6281], ["O", 0.2139, 0.4695, 0.8106], ["Si", 0.7677, 0.2199, 0.9439], ["O", 0.1916, 0.6657, 0.7482], ["O", 0.7347, 0.0737, 0.8281], ["O", 0.4748, 0.4606, 0.6266], ["O", 0.5282, 0.0044, 0.6302], ["O", 0.7083, 0.0428, 0.6746], ["Ga", 0.4242, 0.5596, 0.6527], ["O", 0.8114, 0.6955, 0.6296], ["O", 0.1321, 0.3263, 0.9605], ["Si", 0.047, 0.0121, 0.6607], ["O", 0.1083, 0.17, 0.6741], ["O", 0.9227, 0.1135, 0.7288], ["O", 0.9688, 0.0431, 0.8375], ["Ga", 0.9701, 0.7979, 0.9363], ["O", 0.1575, 0.4984, 0.9164], ["O", 0.4023, 0.0098, 0.6855], ["O", 0.1826, 0.0226, 0.8183], ["O", 0.0093, 0.8376, 0.8554], ["O", 0.0086, 0.1228, 0.9208], ["Ga", 0.0363, 0.0606, 0.7492], ["Ga", 0.8803, 0.4871, 0.8157], ["Ga", 0.5633, 0.0682, 0.8929], ["O", 0.9814, 0.3044, 0.6703], ["Ga", 0.3913, 0.623, 0.8054], ["Ga", 0.1107, 0.6212, 0.9001], ["O", 0.8276, 0.4368, 0.6767]]}, "structure_after_r2scan": {"lattice_angstrom": [[9.567, 5.524, 0.0], [-9.567, 5.524, 0.0], [0.0, 0.0, 47.543]], "sites_fractional": [["Ga", 0.0047, 0.506, 0.589], ["Ga", 0.1716, 0.8341, 0.591], ["Ga", 0.0066, 0.0024, 0.5905], ["Ga", 0.1668, 0.3327, 0.5896], ["Ga", 0.3374, 0.6652, 0.5905], ["Ga", 0.3387, 0.1669, 0.5908], ["Ga", 0.5001, 0.4999, 0.5885], ["Ga", 0.6726, 0.8415, 0.59], ["Ga", 0.5036, 0.0022, 0.5911], ["Ga", 0.6732, 0.3359, 0.5885], ["Ga", 0.8309, 0.6711, 0.5928], ["Ga", 0.8369, 0.1716, 0.5887], ["N", 0.1729, 0.6697, 0.5768], ["N", 0.337, 0.0002, 0.5772], ["N", 0.1737, 0.1688, 0.5768], ["N", 0.3328, 0.499, 0.5761], ["N", 0.5021, 0.8349, 0.5774], ["N", 0.5041, 0.3338, 0.5764], ["N", 0.6651, 0.6713, 0.5767], ["N", 0.8411, 0.0057, 0.5766], ["N", 0.6673, 0.1666, 0.5757], ["N", 0.8376, 0.5073, 0.5769], ["N", 0.0037, 0.8328, 0.5777], ["N", 0.0014, 0.3373, 0.5761], ["Ga", 0.1678, 0.6675, 0.5357], ["Ga", 0.3339, 0.9999, 0.536], ["Ga", 0.1679, 0.1669, 0.5359], ["Ga", 0.333, 0.4999, 0.5354], ["Ga", 0.5002, 0.8335, 0.536], ["Ga", 0.5001, 0.3329, 0.5355], ["Ga", 0.6669, 0.6676, 0.5358], ["Ga", 0.8348, 0.0008, 0.5356], ["Ga", 0.6661, 0.1662, 0.5352], ["Ga", 0.8341, 0.5019, 0.5358], ["Ga", 0.0003, 0.8326, 0.5364], ["Ga", 0.0002, 0.3339, 0.5353], ["N", 0.0, 0.5, 0.5221], ["N", 0.1667, 0.8333, 0.5221], ["N", 0.0, 0.0, 0.5221], ["N", 0.1667, 0.3333, 0.5221], ["N", 0.3333, 0.6667, 0.5221], ["N", 0.3333, 0.1667, 0.5221], ["N", 0.5, 0.5, 0.5221], ["N", 0.6667, 0.8333, 0.5221], ["N", 0.5, 0.0, 0.5221], ["N", 0.6667, 0.3333, 0.5221], ["N", 0.8333, 0.6667, 0.5221], ["N", 0.8333, 0.1667, 0.5221], ["Ga", 0.0, 0.5, 0.4809], ["Ga", 0.1667, 0.8333, 0.4809], ["Ga", 0.0, 0.0, 0.4809], ["Ga", 0.1667, 0.3333, 0.4809], ["Ga", 0.3333, 0.6667, 0.4809], ["Ga", 0.3333, 0.1667, 0.4809], ["Ga", 0.5, 0.5, 0.4809], ["Ga", 0.6667, 0.8333, 0.4809], ["Ga", 0.5, 0.0, 0.4809], ["Ga", 0.6667, 0.3333, 0.4809], ["Ga", 0.8333, 0.6667, 0.4809], ["Ga", 0.8333, 0.1667, 0.4809], ["N", 0.1667, 0.6667, 0.4674], ["N", 0.3333, 1.0, 0.4674], ["N", 0.1667, 0.1667, 0.4674], ["N", 0.3333, 0.5, 0.4674], ["N", 0.5, 0.8333, 0.4674], ["N", 0.5, 0.3333, 0.4674], ["N", 0.6667, 0.6667, 0.4674], ["N", 0.8333, 1.0, 0.4674], ["N", 0.6667, 0.1667, 0.4674], ["N", 0.8333, 0.5, 0.4674], ["N", 0.0, 0.8333, 0.4674], ["N", 1.0, 0.3333, 0.4674], ["Ga", 0.1667, 0.6667, 0.4263], ["Ga", 0.3333, 1.0, 0.4263], ["Ga", 0.1667, 0.1667, 0.4263], ["Ga", 0.3333, 0.5, 0.4263], ["Ga", 0.5, 0.8333, 0.4263], ["Ga", 0.5, 0.3333, 0.4263], ["Ga", 0.6667, 0.6667, 0.4263], ["Ga", 0.8333, 1.0, 0.4263], ["Ga", 0.6667, 0.1667, 0.4263], ["Ga", 0.8333, 0.5, 0.4263], ["Ga", 0.0, 0.8333, 0.4263], ["Ga", 1.0, 0.3333, 0.4263], ["N", 0.0, 0.5, 0.4128], ["N", 0.1667, 0.8333, 0.4128], ["N", 0.0, 0.0, 0.4128], ["N", 0.1667, 0.3333, 0.4128], ["N", 0.3333, 0.6667, 0.4128], ["N", 0.3333, 0.1667, 0.4128], ["N", 0.5, 0.5, 0.4128], ["N", 0.6667, 0.8333, 0.4128], ["N", 0.5, 0.0, 0.4128], ["N", 0.6667, 0.3333, 0.4128], ["N", 0.8333, 0.6667, 0.4128], ["N", 0.8333, 0.1667, 0.4128], ["Ga", 0.0, 0.5, 0.3716], ["Ga", 0.1667, 0.8333, 0.3716], ["Ga", 0.0, 0.0, 0.3716], ["Ga", 0.1667, 0.3333, 0.3716], ["Ga", 0.3333, 0.6667, 0.3716], ["Ga", 0.3333, 0.1667, 0.3716], ["Ga", 0.5, 0.5, 0.3716], ["Ga", 0.6667, 0.8333, 0.3716], ["Ga", 0.5, 0.0, 0.3716], ["Ga", 0.6667, 0.3333, 0.3716], ["Ga", 0.8333, 0.6667, 0.3716], ["Ga", 0.8333, 0.1667, 0.3716], ["N", 0.1667, 0.6667, 0.3582], ["N", 0.3333, 1.0, 0.3582], ["N", 0.1667, 0.1667, 0.3582], ["N", 0.3333, 0.5, 0.3582], ["N", 0.5, 0.8333, 0.3582], ["N", 0.5, 0.3333, 0.3582], ["N", 0.6667, 0.6667, 0.3582], ["N", 0.8333, 1.0, 0.3582], ["N", 0.6667, 0.1667, 0.3582], ["N", 0.8333, 0.5, 0.3582], ["N", 0.0, 0.8333, 0.3582], ["N", 1.0, 0.3333, 0.3582], ["H", 0.3333, 1.0, 0.3367], ["H", 0.1667, 0.1667, 0.3367], ["H", 0.3333, 0.5, 0.3367], ["H", 0.5, 0.8333, 0.3367], ["H", 0.6667, 0.6667, 0.3367], ["H", 0.6667, 0.1667, 0.3367], ["H", 0.8333, 0.5, 0.3367], ["H", 0.0, 0.8333, 0.3367], ["H", 1.0, 0.3333, 0.3367], ["Ga", 0.002, 0.5033, 0.0016], ["Ga", 0.1633, 0.8303, 0.9983], ["Ga", 1.0, 0.9983, 0.0014], ["Ga", 0.1564, 0.3316, 0.9986], ["Ga", 0.332, 0.6655, 0.9999], ["Ga", 0.3198, 0.1618, 0.9974], ["Ga", 0.4966, 0.4984, 0.0051], ["Ga", 0.6644, 0.8343, 0.0019], ["Ga", 0.4927, 0.9938, 0.9991], ["Ga", 0.6692, 0.3263, 0.9975], ["Ga", 0.8363, 0.6675, 0.9974], ["Ga", 0.8297, 0.1607, 0.0028], ["N", 0.1708, 0.6709, 0.0144], ["N", 0.3301, 0.0013, 0.012], ["N", 0.1624, 0.1699, 0.0137], ["N", 0.3277, 0.4951, 0.0132], ["N", 0.4978, 0.8326, 0.0147], ["N", 0.4979, 0.3287, 0.0102], ["N", 0.6658, 0.6653, 0.0126], ["N", 0.833, 0.9958, 0.0148], ["N", 0.66, 0.159, 0.0137], ["N", 0.8293, 0.4976, 0.0124], ["N", 0.9991, 0.8315, 0.0137], ["N", 0.9938, 0.3313, 0.0146], ["Ga", 0.1679, 0.6684, 0.0547], ["Ga", 0.3326, 0.9996, 0.0535], ["Ga", 0.1663, 0.1676, 0.0543], ["Ga", 0.3308, 0.4993, 0.0548], ["Ga", 0.4994, 0.8339, 0.0549], ["Ga", 0.4997, 0.3305, 0.0539], ["Ga", 0.6686, 0.6679, 0.0547], ["Ga", 0.8339, 0.9997, 0.0553], ["Ga", 0.665, 0.1651, 0.0545], ["Ga", 0.8326, 0.4998, 0.0537], ["Ga", 0.0003, 0.8328, 0.0543], ["Ga", 0.9997, 0.3333, 0.055], ["N", 0.0, 0.5, 0.0681], ["N", 0.1667, 0.8333, 0.0681], ["N", 0.0, 0.0, 0.0681], ["N", 0.1667, 0.3333, 0.0681], ["N", 0.3333, 0.6667, 0.0681], ["N", 0.3333, 0.1667, 0.0681], ["N", 0.5, 0.5, 0.0681], ["N", 0.6667, 0.8333, 0.0681], ["N", 0.5, 0.0, 0.0681], ["N", 0.6667, 0.3333, 0.0681], ["N", 0.8333, 0.6667, 0.0681], ["N", 0.8333, 0.1667, 0.0681], ["Ga", 0.0, 0.5, 0.1093], ["Ga", 0.1667, 0.8333, 0.1093], ["Ga", 0.0, 0.0, 0.1093], ["Ga", 0.1667, 0.3333, 0.1093], ["Ga", 0.3333, 0.6667, 0.1093], ["Ga", 0.3333, 0.1667, 0.1093], ["Ga", 0.5, 0.5, 0.1093], ["Ga", 0.6667, 0.8333, 0.1093], ["Ga", 0.5, 0.0, 0.1093], ["Ga", 0.6667, 0.3333, 0.1093], ["Ga", 0.8333, 0.6667, 0.1093], ["Ga", 0.8333, 0.1667, 0.1093], ["N", 0.1667, 0.6667, 0.1227], ["N", 0.3333, 1.0, 0.1227], ["N", 0.1667, 0.1667, 0.1227], ["N", 0.3333, 0.5, 0.1227], ["N", 0.5, 0.8333, 0.1227], ["N", 0.5, 0.3333, 0.1227], ["N", 0.6667, 0.6667, 0.1227], ["N", 0.8333, 1.0, 0.1227], ["N", 0.6667, 0.1667, 0.1227], ["N", 0.8333, 0.5, 0.1227], ["N", 0.0, 0.8333, 0.1227], ["N", 1.0, 0.3333, 0.1227], ["Ga", 0.1667, 0.6667, 0.1639], ["Ga", 0.3333, 1.0, 0.1639], ["Ga", 0.1667, 0.1667, 0.1639], ["Ga", 0.3333, 0.5, 0.1639], ["Ga", 0.5, 0.8333, 0.1639], ["Ga", 0.5, 0.3333, 0.1639], ["Ga", 0.6667, 0.6667, 0.1639], ["Ga", 0.8333, 1.0, 0.1639], ["Ga", 0.6667, 0.1667, 0.1639], ["Ga", 0.8333, 0.5, 0.1639], ["Ga", 0.0, 0.8333, 0.1639], ["Ga", 1.0, 0.3333, 0.1639], ["N", 0.0, 0.5, 0.1773], ["N", 0.1667, 0.8333, 0.1773], ["N", 0.0, 0.0, 0.1773], ["N", 0.1667, 0.3333, 0.1773], ["N", 0.3333, 0.6667, 0.1773], ["N", 0.3333, 0.1667, 0.1773], ["N", 0.5, 0.5, 0.1773], ["N", 0.6667, 0.8333, 0.1773], ["N", 0.5, 0.0, 0.1773], ["N", 0.6667, 0.3333, 0.1773], ["N", 0.8333, 0.6667, 0.1773], ["N", 0.8333, 0.1667, 0.1773], ["Ga", 0.0, 0.5, 0.2185], ["Ga", 0.1667, 0.8333, 0.2185], ["Ga", 0.0, 0.0, 0.2185], ["Ga", 0.1667, 0.3333, 0.2185], ["Ga", 0.3333, 0.6667, 0.2185], ["Ga", 0.3333, 0.1667, 0.2185], ["Ga", 0.5, 0.5, 0.2185], ["Ga", 0.6667, 0.8333, 0.2185], ["Ga", 0.5, 0.0, 0.2185], ["Ga", 0.6667, 0.3333, 0.2185], ["Ga", 0.8333, 0.6667, 0.2185], ["Ga", 0.8333, 0.1667, 0.2185], ["N", 0.1667, 0.6667, 0.232], ["N", 0.3333, 1.0, 0.232], ["N", 0.1667, 0.1667, 0.232], ["N", 0.3333, 0.5, 0.232], ["N", 0.5, 0.8333, 0.232], ["N", 0.5, 0.3333, 0.232], ["N", 0.6667, 0.6667, 0.232], ["N", 0.8333, 1.0, 0.232], ["N", 0.6667, 0.1667, 0.232], ["N", 0.8333, 0.5, 0.232], ["N", 0.0, 0.8333, 0.232], ["N", 1.0, 0.3333, 0.232], ["H", 0.3333, 1.0, 0.2534], ["H", 0.1667, 0.1667, 0.2534], ["H", 0.3333, 0.5, 0.2534], ["H", 0.5, 0.8333, 0.2534], ["H", 0.6667, 0.6667, 0.2534], ["H", 0.6667, 0.1667, 0.2534], ["H", 0.8333, 0.5, 0.2534], ["H", 0.0, 0.8333, 0.2534], ["H", 1.0, 0.3333, 0.2534], ["O", 0.9007, 0.5726, 0.8503], ["Ga", 0.526, 0.3382, 0.6419], ["O", 0.3258, 0.6369, 0.6296], ["Ga", 0.573, 0.9107, 0.8379], ["O", 0.9087, 0.3403, 0.9304], ["O", 0.1848, 0.2424, 0.7653], ["O", 0.928, 0.5386, 0.7286], ["Ga", 0.2714, 0.6868, 0.7158], ["Ga", 0.7641, 0.7685, 0.7765], ["Ga", 0.8253, 0.2281, 0.8513], ["O", 0.4635, 0.4792, 0.7231], ["Si", 0.1347, 0.1084, 0.9378], ["O", 0.6727, 0.3592, 0.8158], ["Ga", 0.1831, 0.6587, 0.6463], ["O", 0.568, 0.677, 0.6695], ["Ga", 0.8498, 0.0278, 0.8068], ["Ga", 0.1148, 0.4452, 0.8492], ["Si", 0.5036, 0.8231, 0.9502], ["Si", 0.8998, 0.6901, 0.8694], ["O", 0.1673, 0.0313, 0.7376], ["O", 0.6648, 0.4088, 0.7207], ["Ga", 0.6856, 0.7176, 0.8348], ["O", 0.6731, 0.8441, 0.8592], ["O", 0.4421, 0.5637, 0.7748], ["Ga", 0.4164, 0.469, 0.8641], ["Ga", 0.3285, 0.2047, 0.758], ["Si", 0.0262, 0.5591, 0.7555], ["O", 0.9422, 0.379, 0.828], ["O", 0.2478, 0.2418, 0.9153], ["O", 0.3921, 0.6746, 0.9636], ["Si", 0.807, 0.4179, 0.7095], ["O", 0.4234, 0.1168, 0.8418], ["O", 0.1667, 0.1088, 0.8697], ["O", 0.0322, 0.0053, 0.6278], ["Ga", 0.5765, 0.2889, 0.8495], ["O", 0.2639, 0.1377, 0.9606], ["O", 0.4577, 0.9404, 0.96], ["O", 0.683, 0.1016, 0.92], ["O", 0.992, 0.0048, 0.9623], ["O", 0.48, 0.9174, 0.8702], ["O", 0.3904, 0.1131, 0.7851], ["Si", 0.5136, 0.3763, 0.7101], ["Si", 0.0714, 0.0029, 0.8447], ["Ga", 0.5914, 0.2517, 0.7811], ["O", 0.8368, 0.6771, 0.9598], ["O", 0.6772, 0.231, 0.8708], ["Ga", 0.5233, 0.4683, 0.798], ["Ga", 0.7362, 0.7657, 0.6534], ["O", 0.8077, 0.8428, 0.9181], ["Ga", 0.8571, 0.3723, 0.6469], ["O", 0.1966, 0.6228, 0.8666], ["O", 0.9578, 0.5792, 0.7838], ["O", 0.9228, 0.9394, 0.7759], ["O", 0.1454, 0.8281, 0.9602], ["O", 0.6923, 0.1834, 0.769], ["Ga", 0.102, 0.2318, 0.8886], ["O", 0.1913, 0.6755, 0.6835], ["O", 0.466, 0.6219, 0.8865], ["O", 0.9642, 0.6812, 0.9009], ["O", 0.8826, 0.8906, 0.6747], ["O", 0.1194, 0.9641, 0.921], ["Si", 0.6795, 0.0276, 0.642], ["Ga", 0.2771, 0.933, 0.9333], ["Ga", 0.6548, 0.7632, 0.8946], ["O", 0.2562, 0.4343, 0.6732], ["Si", 0.5021, 0.6176, 0.7412], ["O", 0.2168, 0.8308, 0.6297], ["O", 0.4927, 0.5684, 0.83], ["O", 0.1658, 0.9996, 0.672], ["O", 0.6609, 0.8668, 0.9632], ["O", 0.4268, 0.6959, 0.728], ["O", 0.0306, 0.4099, 0.7578], ["O", 0.2664, 0.7907, 0.9104], ["O", 0.6859, 0.3469, 0.6276], ["O", 0.7179, 0.6211, 0.8031], ["Ga", 0.3786, 0.7388, 0.888], ["O", 0.9373, 0.1853, 0.7848], ["O", 0.5296, 0.8202, 0.9169], ["Ga", 0.1138, 0.3425, 0.7841], ["O", 0.3992, 0.2193, 0.7218], ["O", 0.8033, 0.1783, 0.6274], ["O", 0.979, 0.2825, 0.8731], ["O", 0.0553, 0.5326, 0.9656], ["O", 0.1267, 0.3079, 0.6265], ["Ga", 0.2683, 0.0433, 0.7055], ["O", 0.6791, 0.2814, 0.9606], ["Ga", 0.8561, 0.2279, 0.7528], ["O", 0.5208, 0.3619, 0.7679], ["Si", 0.1141, 0.3132, 0.6596], ["O", 0.2291, 0.3771, 0.8641], ["O", 0.8172, 0.1356, 0.9641], ["O", 0.6995, 0.8434, 0.8051], ["Si", 0.0662, 0.4261, 0.9442], ["O", 0.8105, 0.2731, 0.7163], ["O", 0.3822, 0.1589, 0.6292], ["Ga", 0.3348, 0.1806, 0.8905], ["O", 0.4246, 0.7957, 0.8166], ["O", 0.4819, 0.3473, 0.8742], ["O", 0.0137, 0.5195, 0.6285], ["O", 0.407, 0.0837, 0.9087], ["O", 0.7385, 0.6606, 0.8701], ["O", 0.3821, 0.3028, 0.817], ["Ga", 0.3278, 0.9937, 0.6512], ["O", 0.6684, 0.714, 0.7445], ["Ga", 0.8367, 0.995, 0.9412], ["Ga", 0.8695, 0.1656, 0.6941], ["Si", 0.3383, 0.1376, 0.8163], ["O", 0.4949, 0.3641, 0.6771], ["O", 0.6959, 0.8967, 0.6286], ["O", 0.2056, 0.476, 0.811], ["Si", 0.7637, 0.2216, 0.9433], ["O", 0.1817, 0.6819, 0.748], ["O", 0.727, 0.0792, 0.8277], ["O", 0.4666, 0.457, 0.6263], ["O", 0.5271, 0.0036, 0.6309], ["O", 0.7125, 0.0463, 0.6748], ["Ga", 0.4118, 0.5515, 0.6528], ["O", 0.7962, 0.6808, 0.6292], ["O", 0.128, 0.3372, 0.9606], ["Si", 0.0279, 0.0048, 0.6612], ["O", 0.0564, 0.1572, 0.6743], ["O", 0.9186, 0.1244, 0.7291], ["O", 0.9622, 0.0504, 0.8365], ["Ga", 0.9608, 0.7974, 0.9352], ["O", 0.1535, 0.5083, 0.9168], ["O", 0.384, 0.9969, 0.6872], ["O", 0.1744, 0.0247, 0.8184], ["O", 0.997, 0.8429, 0.8556], ["O", 0.0025, 0.1251, 0.9206], ["Ga", 0.0291, 0.0698, 0.7494], ["Ga", 0.8721, 0.4928, 0.8158], ["Ga", 0.5562, 0.0717, 0.893], ["O", 0.9763, 0.3243, 0.6699], ["Ga", 0.3826, 0.6284, 0.8057], ["Ga", 0.1058, 0.6285, 0.9], ["O", 0.816, 0.4452, 0.6766]]}, "definitions": "The barrier for holes is the channel's valence edge less the insulator's, and that for electrons is the insulator's conduction edge less the channel's. By our own rule, the glass's valence edge passes over one filled level for every 20 anions, which in oxides usually puts it 0.2 to 0.7 eV under the highest, and with nitrogen can put it further. Its conduction edge passes over up to as many empty levels that are spread over fewer than ten atoms.", "run_times": ["r²SCAN and HSE06 on the channel's crystal (4 atoms): 11 s on 16 vCPUs (Intel Xeon).", "melt, quench and vibrations of the glass with PET-MAD, 6 runs (122 atoms): 1,129 to 1,487 s each on 4 vCPUs (Intel Xeon).", "r²SCAN relaxation of the glass in the DFT code, 6 runs (122 atoms): 143 to 1,063 s each on 16 vCPUs (AMD EPYC, Intel Xeon).", "levels of the glass in the DFT code, once with HSE06 and twice with dielectric-dependent PBE0, 6 runs (122 atoms): 358 to 1,308 s each on 16 vCPUs (AMD EPYC, Intel Xeon).", "melt and quench of the insulator on the channel with PET-MAD, 10 runs (304 atoms): 1,395 to 2,077 s each on 16 vCPUs (AMD EPYC).", "r²SCAN relaxation of the stack in the DFT code, 10 runs (394 atoms): 307 to 1,203 s each on 16 vCPUs (AMD EPYC, Intel Xeon)."]}